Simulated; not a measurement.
{"formula": "La6NTe5", "space_group": "C2/m", "property": "Bader charges", "method": {"name": "r²SCAN+rVV10, with Bader's analysis of the density", "program": "our DFT code", "known_error": "In our tests on over 100 crystals, our DFT code's and VASP's mean charges of an element differed by 0.01 e in the median, and by about 0.3 e at most, in perchlorates, where our DFT code's match a calculation with all the electrons."}, "notes": ["Sites are numbered by element in the order of the structure's list, and are given only where an element's atoms differ by 0.05 e or more.", "A Bader charge is not an oxidation state: in a salt it's usually smaller, and in an alloy it also counts how the atoms share the space.", "Our own script averages the atoms' charges, and gives any maximum of the density on a bond between two like atoms of a non-metal or metalloid to those atoms.", "Electrons between the atoms, as in an electride, count as an atom's unless the density has a maximum there.", "The values leave out spin–orbit coupling."], "values": {"mean_charges_e": {"La": 1.47, "N": -1.94, "Te": -1.38}, "charges_of_unlike_sites_e": {"Te1": -1.35, "Te2": -1.41, "Te3": -1.36}, "mean_basin_volumes_Å3": {"La": 24.4, "N": 19.5, "Te": 41.0}}, "structure": {"cell": {"a": 7.746, "b": 13.311, "c": 7.629, "beta": 109.39}, "sites": [["La", "4i", 0.2123, 0, 0.7647], ["La", "8j", 0.2113, 0.1426, 0.2128], ["N", "2a", 0, 0, 0], ["Te", "2d", 0, 0.5, 0.5], ["Te", "4g", 0, 0.3366, 0], ["Te", "4h", 0, 0.1833, 0.5]], "relaxed_in": "r²SCAN+rVV10", "starting_structure": "a calculated one from the Alexandria database"}, "ground_state": {"method": "r²SCAN+rVV10", "program": "our DFT code", "energy_above_hull_meV_per_atom": 93, "magnetic_order": "none"}, "run_times": {"this_property": ["Our DFT code, r²SCAN+rVV10 single point with Bader charges (12 atoms, 294 k-points): 32 s on 16 vCPUs (AMD EPYC)."]}}